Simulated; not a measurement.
{"formula": "MnF3", "space_group": "C2/c", "property": "dielectric response", "method": {"name": "r²SCAN+U (U = 1.7 eV on Mn) finite displacements for the vibrations and the Born charges, by forces and Berry phases, and HSE06 perturbation theory for the electronic permittivity, at 0 K, in its magnetic order", "program": "dft", "known_error": "In our tests of this method on magnetic insulators in which HSE06 gave a value, most of them with a U, the electronic permittivity was typically 5% from the measured one (12 crystals, whose mean errors reached 10%), and the static one typically 7% (15, many measured at room temperature, whose mean errors reached 21%)."}, "notes": ["Perturbation theory here doesn't take r²SCAN with spin, so the electronic permittivity is HSE06's, on the same structure.", "The indices and the reflectance, at normal incidence, hold well below the gap and above the vibrations, and the polarisability is by Clausius and Mossotti's relation. A single permittivity is a mean over directions, and the single index and the reflectance follow from the mean electronic permittivity. The principal indices are listed lowest first, and the birefringence is their spread.", "Tensors have x along a and y in the plane of a and b, and a Born tensor is that of the atom at its site's listed position, with a row for each direction of the field. An element's sites are numbered in the structure's order.", "The listed frequencies are harmonic, at Γ and transverse, with each degenerate set given once. Stability away from Γ wasn't calculated.", "The remaining notes are on the crystal's structure and ground state.", "In our tests on five chlorides and bromides, the gap in r²SCAN with a U was up to 1.5 eV too narrow. We have tested no fluoride, whose gap may be several eV too narrow.", "r²SCAN+U can choose the wrong magnetic order, or give one to a crystal that really has none."], "caution": "Some of these results are doubtful; see the notes after them.", "structure": {"cell": {"a": 8.902, "b": 5.048, "c": 5.514, "beta": 125.23}, "sites": [["Mn", "4c", 0.25, 0.25, 0], ["F", "4e", 0, 0.6304, 0.25], ["F", "8f", 0.1929, 0.0378, 0.2606]], "relaxed_in": "r²SCAN+U (U = 1.7 eV on Mn)", "starting_structure": "a measured one from the Crystallography Open Database"}, "values": {"static_permittivity": 6.01, "electronic_permittivity": 2.74, "ionic_permittivity": 3.28, "refractive_index": 1.65, "principal_refractive_indices": [1.606, 1.677, 1.678], "birefringence": 0.072, "reflectance_below_the_gap": 0.061, "electronic_polarisability_Å3_per_formula_unit": 4.43, "static_permittivity_tensor": [[5.48, 0, -0.23], [0, 6.2, 0], [-0.23, 0, 6.35]], "electronic_permittivity_tensor": [[2.58, 0, 0.01], [0, 2.81, 0], [0.01, 0, 2.81]], "born_charges_e": [{"site": "Mn", "mean": 3.44, "tensor": [[3.05, -0.59, 0.03], [0.34, 3.66, 0.24], [0.48, 0.18, 3.61]]}, {"site": "F1", "mean": -1.15, "tensor": [[-1.64, 0, -0.82], [0, -0.56, 0], [-0.86, 0, -1.24]]}, {"site": "F2", "mean": -1.15, "tensor": [[-0.7, -0.48, 0.39], [-0.19, -1.55, 0.78], [0.19, 0.85, -1.19]]}], "infrared_active_frequencies_cm-1": [167, 190, 220, 234, 243, 257, 313, 330, 421, 523, 585, 588], "permittivity_that_each_adds": [0.13, 0.02, 0.02, 0.36, 0.62, 0.5, 0.32, 0.02, 0.06, 0.52, 0.3, 0.4], "other_optical_frequencies_cm-1": [111, 114, 188, 189, 268, 277, 308, 487, 548], "highest_polar_longitudinal_frequency_cm-1": 718}, "ground_state": {"method": "r²SCAN+U", "program": "dft", "energy_above_hull_meV_per_atom": 0, "magnetic_order": "ferromagnetic"}, "notes_on_the_results": {"notes": ["Of the 3.28 that the ions add to the mean permittivity, 0.62 comes from the vibration at 243 cm⁻¹ (kinetic energy 69% Mn and 31% F), 0.52 from that at 523 cm⁻¹ (80% F and 20% Mn) and 0.50 from that at 257 cm⁻¹ (58% F and 42% Mn). The lowest vibration that adds 0.1 or more is at 167 cm⁻¹ (91% F), and adds 0.13. The polar vibrations' mean frequency, weighted by what each adds and taken over inverse squares, is 294 cm⁻¹.", "The lowest optical vibration's kinetic energy is 100% F, and the highest one's 60% F and 40% Mn.", "Where the gap without exact exchange is narrow or closed, as it is here, HSE06's electronic permittivity can be far off.", "The structure's symmetry forbids piezoelectricity.", "For comparison, the crystal was relaxed again and calculated wholly in PBEsol, with a U of 3.9 eV on Mn. Its volume there is 2.9% larger. That gives a mean electronic permittivity of 3.75 and a static one of 7.19, with the lowest vibration at 96 cm⁻¹. That relaxation, and any run in PBEsol with phonons or Berry phases, count in this record's times, but not in its values.", "The remaining notes are on the crystal's structure and ground state.", "The gap depends on the magnetic order: on the k-points of the final runs in r²SCAN+U, an order with opposed spins at +7.9 meV per Mn has a gap about 1.0 eV wider than the given order's."]}, "run_times": {"this_property": ["r²SCAN+U finite-difference Γ-point phonons with their ground state (8 atoms, 384 k-points, spin-polarised): 4.4 min on 16 vCPUs (AMD EPYC).", "r²SCAN+U single point with Berry-phase polarisation, 13 runs (8 atoms, 8×8×8 k-mesh, spin-polarised): 27 to 62 s each on 16 vCPUs (AMD EPYC), summing to 12 min.", "HSE06 single point (8 atoms, 72 k-points, spin-polarised): 40 s on 16 vCPUs (AMD EPYC).", "HSE06 DFPT permittivity and Born charges with their ground state (8 atoms, 72 k-points, spin-polarised): 11 min on 16 vCPUs (AMD EPYC).", "PBEsol+U single point, 5 runs (8 atoms, spin-polarised): from 5 s (48 k-points, light settings) to 34 s (384 k-points) on 4 vCPUs (AMD EPYC), summing to 64 s.", "PBEsol+U search for the lowest filling of the orbitals, 2 runs (8 atoms, 3×3×3 k-mesh, spin-polarised, light settings): 3 to 4 s each on 4 vCPUs (AMD EPYC).", "PBEsol+U relaxation (8 atoms, 180 k-points, spin-polarised, 8 steps): 29 s on 16 vCPUs (AMD EPYC).", "PBEsol+U single point with band energies (8 atoms, 384 k-points, bands at 342 k-points, spin-polarised): 16 s on 16 vCPUs (AMD EPYC).", "PBEsol+U single point with band energies (8 atoms, 384 k-points, bands at 32 k-points, spin-polarised): 31 s on 4 vCPUs (AMD EPYC).", "PBEsol+U DFPT Γ-point phonons, permittivity and Born charges with their ground state (8 atoms, 384 k-points, 384-point k-mesh for the field's response in a reduced basis, spin-polarised): 5.6 min on 16 vCPUs (AMD EPYC).", "Together these used 9.3 vCPU-hours."]}}